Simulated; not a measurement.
{"series": "addition to dangling bonds, as the crystal changes (reaction: GeH₂(g) → GeH₂*; face: (001)-2×1; cover of the other sites: none; site: the two atoms of one dimer)", "what_changes": "the crystal", "about": "These values are gathered from the members' own records, and the series may have further members that aren't given here. A pair of members is compared in the methods that have both. The methods disagree on it if two put it in opposite orders, each by more than any stated margin, and it's otherwise too close to tell if one is within that margin. Signs are counted likewise. A percentage is null where the mean size is within the margin. Agreement between methods doesn't show that they're right.", "quantities": [{"quantity": "the largest rise on the whole way from the reactants to the products, any desorption included, in eV", "methods_and_checks": ["Plane-wave PAW DFT on slabs in the DFT code, with no zero-point terms. A learned potential proposed the structures, r²SCAN+rVV10 converged them, and any other method is a single point on those. This sort of step missed our check against measurements. Against the measured activation energy of acetylene's sticking on Si(001), with zero-point terms added and the lowest of our mechanisms, r²SCAN+rVV10 was 0.50 eV too low (311% of its size). On the same structures the error was 0.48 eV (302%) in HSE06-D3(BJ), 0.41 eV (255%) in rev-vdW-DF2, 0.01 eV (6%) in RPBE. An apparent activation energy of sticking is only a rough measure of the saddle's energy from the gas. RPBE has no dispersion term, so can put a state that dispersion binds, as it does a large adsorbed molecule, far too high. The methods' agreement is therefore also counted without it."], "members": [{"member": "Ge, at the two atoms of one dimer (bare Ge and bare Ge)", "note": "No saddle was found.", "r²SCAN+rVV10": 0.0}, {"member": "Si, at the two atoms of one dimer (bare Si and bare Si)", "note": "No saddle was found.", "r²SCAN+rVV10": 0.0}]}, {"quantity": "the reaction energy, in eV", "methods_and_checks": ["Plane-wave PAW DFT on slabs in the DFT code, with no zero-point terms. A learned potential proposed the structures, r²SCAN+rVV10 converged them, and any other method is a single point on those. This sort of step missed our check against measurements. Against the measured activation energy of acetylene's sticking on Si(001), with zero-point terms added and the lowest of our mechanisms, r²SCAN+rVV10 was 0.50 eV too low (311% of its size). On the same structures the error was 0.48 eV (302%) in HSE06-D3(BJ), 0.41 eV (255%) in rev-vdW-DF2, 0.01 eV (6%) in RPBE. An apparent activation energy of sticking is only a rough measure of the saddle's energy from the gas. RPBE has no dispersion term, so can put a state that dispersion binds, as it does a large adsorbed molecule, far too high. The methods' agreement is therefore also counted without it."], "members": [{"member": "Ge, at the two atoms of one dimer (bare Ge and bare Ge)", "r²SCAN+rVV10": -2.58, "HSE06-D3(BJ)": -2.51, "rev-vdW-DF2": -2.04, "RPBE": -1.64}, {"member": "Si, at the two atoms of one dimer (bare Si and bare Si)", "r²SCAN+rVV10": -3.11, "HSE06-D3(BJ)": -3.03, "rev-vdW-DF2": -2.65, "RPBE": -2.27}], "agreement": {"margin": 0.03, "all methods but RPBE": {"on_each_member's_sign": {"agree": 2, "disagree": 0}, "on_each_pair's_order": {"agree": 1, "disagree": 0}}, "all methods": {"on_each_member's_sign": {"agree": 2, "disagree": 0}, "on_each_pair's_order": {"agree": 1, "disagree": 0}}, "HSE06-D3(BJ) against r²SCAN+rVV10": {"on_each_member's_sign": {"agree": 2, "disagree": 0}, "on_each_pair's_order": {"agree": 1, "disagree": 0}, "mean_difference": 0.075, "mean_absolute_difference_as_percent_of_the_mean_size": 2.6, "mean_absolute_difference_in_changes_between_members_as_percent_of_their_mean_size": 1.9}, "rev-vdW-DF2 against r²SCAN+rVV10": {"on_each_member's_sign": {"agree": 2, "disagree": 0}, "on_each_pair's_order": {"agree": 1, "disagree": 0}, "mean_difference": 0.5, "mean_absolute_difference_as_percent_of_the_mean_size": 17.6, "mean_absolute_difference_in_changes_between_members_as_percent_of_their_mean_size": 15.1}, "RPBE against r²SCAN+rVV10": {"on_each_member's_sign": {"agree": 2, "disagree": 0}, "on_each_pair's_order": {"agree": 1, "disagree": 0}, "mean_difference": 0.89, "mean_absolute_difference_as_percent_of_the_mean_size": 31.3, "mean_absolute_difference_in_changes_between_members_as_percent_of_their_mean_size": 18.9}}}]}